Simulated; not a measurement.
{"formula": "FeNi14Al", "space_group": "Amm2", "property": "orbital make-up of the electronic states", "method": {"name": "r²SCAN, with Löwdin's projections of the states", "program": "our DFT code", "known_error": "In our tests on 61 crystals, our DFT code and VASP agreed within 0.05 eV on a centre and 1 point on a share nine times in ten, but another choice of orbitals often changes a share by 10 to 60% of itself, and typically moves a centre by 0.1 eV, or by 0.3 for an early metal's d and 0.7 for a metal's p."}, "notes": ["Our DFT code projects the states on free atoms' orbitals, made orthogonal by Löwdin's method, and our own script averages over energy, so counts and shares are approximate.", "A shell's centre is the mean energy of the middle 80% of its filled states, over all its element's atoms, and its marks are the means around their 10% and 90% points. Its count includes its share of the bonds, so a formally empty shell has one too.", "Energies are from the Fermi level, and states are counted down to −12 eV, or −17 for Al 3p. A shell may have gaps between its marks, so its centre is a mean and needn't be a level. Weight in a distant band can pull a mark far out, and the centre too.", "Densities of states are of both spins, and are converged to about 5%, except beside narrow peaks and in dips. Those at the Fermi level are averaged over about 0.1 eV, so beside a steep edge they take in its tail.", "The rest of the states lies in shells that aren't named, such as most elements' outer s, or in no orbital, as between the atoms. Most metals' empty p shells aren't projected on, so their neighbours' counts and shares take in part of that weight.", "The remaining notes are on the crystal's structure and ground state.", "r²SCAN puts the magnetic metals Cr, Fe and Co too low in energy beside many of their compounds, so one that has been made can seem unstable, most of all where that element is among its competing phases.", "r²SCAN can give a metal moments that are too large, or that the real one lacks, and can choose the wrong order."], "values": {"filled_shells": {"Fe 3d": {"electrons_per_atom": 6.6, "centre_eV": -3.48, "lower_mark_eV": -5.3, "upper_mark_eV": -1.1}, "Ni 3d": {"electrons_per_atom": 8.8, "centre_eV": -2.32, "lower_mark_eV": -4.3, "upper_mark_eV": -0.8}, "Al 3p": {"electrons_per_atom": 2.7, "centre_eV": -4.51, "lower_mark_eV": -7.1, "upper_mark_eV": -1.4}}, "states_at_the_fermi_level_per_eV_per_atom": 1.05, "mean_states_per_eV_per_atom_in_ranges_from_the_fermi_level": {"−1.5 to 0 eV": 1.66, "−0.3 to 0 eV": 1.02, "0 to 0.3 eV": 1.08, "0 to 1.5 eV": 0.69}, "shares_at_the_fermi_level_percent": {"Ni 3d": 86, "Fe 3d": 4, "Al 3p": 1, "the rest": 9}, "states_at_the_fermi_level_per_eV_per_atom_of_its_element": {"Fe 3d": 0.7, "Ni 3d": 1.03, "Al 3p": 0.23}}, "structure": {"cell": {"a": 8.086, "b": 4.994, "c": 8.512}, "sites": [["Fe", "2a", 0, 0, 0], ["Ni", "2b", 0.5, 0, 0.1622], ["Ni", "2b", 0.5, 0, 0.6624], ["Ni", "4c", 0.2502, 0, 0.832], ["Ni", "4c", 0.2512, 0, 0.3311], ["Ni", "4d", 0, 0.2485, 0.7505], ["Ni", "4e", 0.5, 0.2497, 0.4115], ["Ni", "8f", 0.2505, 0.2494, 0.081], ["Al", "2a", 0, 0, 0.4999]], "relaxed_in": "r²SCAN", "starting_structure": "a calculated one from the Alexandria database"}, "ground_state": {"method": "r²SCAN", "program": "our DFT code", "energy_above_hull_meV_per_atom": 66, "magnetic_order": "ferromagnetic"}, "notes_on_the_results": {"notes": ["Within 1.5 eV of the Fermi level the density of states, per eV and atom and averaged over about 0.1 eV, is highest (2.81) at −1.10 eV. Within 1.5 eV of the Fermi level it is lowest (0.35) at the upper end of that range."]}, "run_times": {"this_property": ["Our DFT code, r²SCAN single point with density of states (16 atoms, 320 k-points, 1,800-point k-mesh for the density of states, spin-polarised): 8.4 min on 16 vCPUs (Intel Xeon)."]}}